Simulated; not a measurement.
{"formula": "LaIr3", "space_group": "R-3m", "property": "relaxed structure and ground state", "method": {"name": "r²SCAN+rVV10", "program": "dft", "spin_orbit_shift_from": {"band gap": "r²SCAN+rVV10+SOC", "formation energy": "r²SCAN+rVV10+SOC"}, "in_general": "The crystal is relaxed with density functional theory in a plane-wave PAW code, using r²SCAN+rVV10, with spin. That is r²SCAN, a meta-GGA functional, with the nonlocal rVV10 term for dispersion forces. DFT starts from a learned potential's guess (PET-MAD or PET-OMat) where that lies near the starting structure, and from the starting structure too where the guess goes far. A few collinear magnetic orders are tried wherever a moment survives, and the relaxation keeps the starting symmetry unless such an order lowers it. All this is at 0 K, for perfectly ordered crystals, without zero-point energy, spin–orbit coupling or a Hubbard U."}, "structure": {"cell": {"a": 5.367, "c": 26.462}, "sites": [["La", "3a", 0, 0, 0], ["La", "6c", 0, 0, 0.1397], ["Ir", "3b", 0, 0, 0.5], ["Ir", "6c", 0, 0, 0.3315], ["Ir", "18h", 0.1642, 0.8358, 0.4134]], "relaxed_in": "r²SCAN+rVV10", "starting_structure": "a calculated one from the Materials Project", "before_relaxation": {"space_group": "R-3m", "cell": {"a": 5.393, "c": 26.583}, "sites": [["La", "3a", 0, 0, 0], ["La", "6c", 0, 0, 0.1396], ["Ir", "3b", 0, 0, 0.5], ["Ir", "6c", 0, 0, 0.3313], ["Ir", "18h", 0.1641, 0.8359, 0.4134]]}}, "values": {"volume_Å3_per_atom": 18.34, "density_g_per_cm3": 16.2, "formation_energy_eV_per_atom": -0.558, "cohesive_energy_eV_per_atom": 7.31, "band_gap_eV": 0.0, "formation_energy_with_spin_orbit_eV_per_atom": -0.562, "band_gap_with_spin_orbit_eV": 0.0, "magnetic_order": "none"}, "notes_on_the_results": {"notes": ["Relaxed LaIr₃: space group R-3m, 12 atoms in the primitive cell, 18.34 Å³ per atom, 16.20 g/cm³", "Neighbours: La1 has 18 Ir (6 at 3.10 and 12 at 3.42 Å) and 2 La at 3.70 Å. La2 has 12 Ir (6 at 3.11, 3 at 3.18 and 3 at 3.39 Å) and 4 La (3 at 3.41 and 1 at 3.70 Å). Ir1 has 6 Ir at 2.75 Å and 6 La at 3.18 Å [icosahedron]. Ir2 has 9 Ir (3 at 2.60, 3 at 2.65 and 3 at 3.10 Å) and 3 La at 3.10 Å. Ir3 has 7 Ir at 2.60 to 2.75 Å and 5 La (2 at 3.11, 1 at 3.39 and 2 at 3.42 Å) [icosahedron].", "Formation energy: −0.558 eV per atom, from double hcp La (space group P6_3/mmc) and fcc Ir (space group Fm-3m).", "Cohesive energy: 7.31 eV per atom, from free atoms. The elements' own are La 4.23, Ir 7.60. The calculated values leave out spin–orbit coupling, which lowers the cohesive energy of this crystal by 0.56 eV per atom, to 6.75. That estimate combines the change in its formation energy with those in the elements' own cohesive energies.", "Magnetism: no moments. No lower state came from starting with parallel or opposed spins.", "Band gap (r²SCAN+rVV10): none, so it is a metal. The density of states at the Fermi level, averaged over about 0.1 eV, is 0.81 per eV per atom.", "In r²SCAN+rVV10 it is a metal with spin–orbit coupling and without it. The coupling lowers the density of states at the Fermi level by 0.02 per eV per atom, to 0.79.", "In r²SCAN+rVV10 the coupling lowers the formation energy by 0.004 eV per atom, to −0.562."]}, "run_times": {"this_calculation": ["r²SCAN+rVV10 single point, 2 runs (12 atoms): 10 s (49 k-points, spin-polarised) and 11 s (196 k-points, light settings) on 4 vCPUs (AMD EPYC).", "r²SCAN+rVV10 single point, 10 runs (12 atoms): from 6 s to 22 s (both of those: 196 k-points, spin-polarised, light settings) on 16 vCPUs, summing to 1.8 min.", "r²SCAN+rVV10 relaxation (12 atoms, 196 k-points, 5 steps): 14 s on 16 vCPUs (AMD EPYC).", "r²SCAN+rVV10 single point with band energies (12 atoms, 242 k-points, bands at 98 k-points): 7 s on 16 vCPUs (AMD EPYC).", "r²SCAN+rVV10 single point with density of states (12 atoms, 108 k-points, 864-point k-mesh for the density of states): 15 s on 16 vCPUs (AMD EPYC).", "r²SCAN+rVV10+SOC single point with density of states (12 atoms, 108 k-points, 864-point k-mesh for the density of states): 48 s on 16 vCPUs (AMD EPYC).", "Together these used 53 vCPU-minutes."]}}